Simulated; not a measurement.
{"formula": "BiMn2PaO8", "space_group": "I-4m2", "property": "magnetic ground state among collinear orders", "method": {"name": "r²SCAN+U (U = 1.7 eV on Mn)", "program": "dft", "known_error": "On oxides and halides with a U in our tests, it told rightly whether a magnet has a net moment or is an antiferromagnet in 158 of 184, missed measured ordered moments by 0.3 μB on average, and gave an order to 10 of 11 that really have none."}, "notes": ["The moments are spins alone, and a site's is that within a sphere whose radius is about 0.4 of its atom's shortest bond.", "A label such as Mn1 counts that element's sites, in the structure's order.", "The values with spin–orbit coupling rest on a further run, with no atom moved and the spins started along c. All the others leave it out.", "Few compounds of Pa have been made, so a missing competing phase is likelier than usual.", "In our tests on oxides, the gap in r²SCAN with a U missed measured ones by 0.5 eV on average, and was about as often too wide as too narrow."], "caution": "Some of these results are doubtful; see the notes after them.", "structure": {"cell": {"a": 7.036, "c": 6.612}, "sites": [["Bi", "2a", 0, 0, 0], ["Mn", "2b", 0, 0, 0.5], ["Mn", "2c", 0, 0.5, 0.25], ["Pa", "2d", 0, 0.5, 0.75], ["O", "8i", 0.1833, 0, 0.3156], ["O", "8i", 0.3286, 0, 0.9478]], "relaxed_in": "r²SCAN+U (U = 1.7 eV on Mn)", "starting_structure": "a calculated one from the Alexandria database"}, "values": {"magnetic_order": "antiferromagnetic", "kind_of_order_is_decided_in_this_method": true, "net_moment_μB_per_formula_unit": 0.0, "site_moments_μB": {"Mn1": [2.39, -2.39], "Mn2": [2.48, -2.48]}, "with_spin_orbit": {"sizes_of_spin_moments_μB": {"Mn": 2.43}}, "without_it_on_the_same_k_points": {"sizes_of_spin_moments_μB": {"Mn": 2.43}}, "list_of_orders": [{"order": "the ground state's order (spins opposed in 1/4 of the Mn1–Mn2 pairs at 3.89 Å, half of the Mn1–Mn1 pairs at 5.98 Å and half of the Mn2–Mn2 pairs at 5.98 Å)", "energy_meV_per_magnetic_atom": -7.5}, {"order": "spins opposed in 3/4 of the Mn1–Mn2 pairs at 3.89 Å, half of the Mn1–Mn1 pairs at 5.98 Å and half of the Mn2–Mn2 pairs at 5.98 Å", "energy_meV_per_magnetic_atom": -4.4}, {"order": "parallel spins", "energy_meV_per_magnetic_atom": 0}, {"order": "spins opposed in all of the Mn1–Mn2 pairs at 3.89 Å, none of the Mn1–Mn1 pairs at 5.98 Å and none of the Mn2–Mn2 pairs at 5.98 Å", "energy_meV_per_magnetic_atom": 7.7}]}, "ground_state": {"method": "r²SCAN+U", "program": "dft", "energy_above_hull_meV_per_atom": 211}, "notes_on_the_results": {"notes": ["By their coarse meshes of k-points, the list's energies can be several meV off.", "Spins are opposed in 1/4 of the Mn1–Mn2 pairs at 3.89 Å. The spins form (101) layers 1.2 to 3.6 Å apart, two up and two down.", "This is the lowest state found from eight collinear starts. The list's distances and energies, per Mn, are from rougher runs with fewer k-points, on the structure relaxed from parallel spins. With the two compared states relaxed and with the full k-points, this state lies 8.3 meV per Mn below parallel spins. The list leaves out further states, from +4.7 up.", "In its magnetic order, a distortion shifts atoms by up to 0.01 Å, which is averaged out in the structure that is given.", "The electrons with a U may settle in several states, and this is the lowest that a search found in this cell."]}}